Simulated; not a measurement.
{"formula": "PuHfO3", "space_group": "Pnma", "property": "band gap", "method": {"name": "HSE06, without phonons or spin–orbit coupling", "program": "dft", "known_error": "We have no test on such magnets, and in our tests on four magnetic dioxides of actinides HSE06 missed the measured gap by 0.3 eV on average."}, "notes": ["Spin–orbit coupling, which is left out, splits the 5f bands of plutonium, and may change this gap markedly.", "HSE06 with spin–orbit coupling isn't set up here for magnets.", "Coordinates of k are in the reciprocal axes of the conventional cell.", "The remaining notes are on the crystal's structure and ground state.", "A partly filled 5f shell has several states in r²SCAN, and a calculation can end in one that is up to 0.1 eV per atom above the lowest, with another gap and another ranking of the magnetic orders.", "r²SCAN puts the filled 5f levels of plutonium too high and the empty ones too low, so the real gap may be much wider than r²SCAN's, as it was by 1.5 to 2 eV in our tests of three dioxides.", "The ground state's two gaps alone don't show whether spin–orbit coupling has inverted the bands.", "r²SCAN can choose the wrong magnetic order, or give one to a crystal that really has none."], "caution": "The crystal's structure or ground state is in some doubt; see the notes after the results.", "structure": {"cell": {"a": 5.83, "b": 8.149, "c": 5.672}, "sites": [["Pu", "4c", 0.0542, 0.25, 0.4902], ["Hf", "4a", 0, 0, 0], ["O", "4c", 0.4831, 0.25, 0.5824], ["O", "8d", 0.2008, 0.5428, 0.6986]], "relaxed_in": "r²SCAN", "starting_structure": "a calculated one from the Open Quantum Materials Database"}, "values": {"band_gap_eV": 1.28, "gap_type": "indirect, but nearly direct", "valence_top_at": "zone-boundary point k = (0.5, 0.5, 0)", "conduction_bottom_at": "Γ", "least_direct_gap_eV": 1.3, "least_direct_gap_at": "Γ", "band_gap_with_spin_orbit_eV": null}, "ground_state": {"method": "r²SCAN", "program": "dft", "energy_above_hull_meV_per_atom": 99, "band_gap_eV": 0.39, "band_gap_with_spin_orbit_eV": 0.21, "magnetic_order": "antiferromagnetic"}, "notes_on_the_results": {"notes": ["The remaining notes are on the crystal's structure and ground state.", "The ground state's moments on plutonium are the spins alone, without the orbital moments that spin–orbit coupling brings. The real moments on plutonium, and their order, may be quite different, or they may vanish."]}, "run_times": {"this_property": ["HSE06 single point with band energies, 2 runs (20 atoms, 36 k-points, bands at 6 k-points, spin-polarised): 17 to 26 min each on 16 vCPUs (Intel Xeon).", "PBEsol+U single point, 2 runs (20 atoms, 12 k-points, spin-polarised): 47 to 65 s each on 4 vCPUs (Intel Xeon).", "PBEsol+U search for the lowest filling of the orbitals (20 atoms, 12 k-points, spin-polarised, light settings): 3.5 min on 4 vCPUs (Intel Xeon).", "Together these used 12 vCPU-hours."]}}